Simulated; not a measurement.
{"formula": "NaSr3FeO6", "space_group": "R-3c", "property": "band gap", "method": {"name": "HSE06, without phonons or spin–orbit coupling", "program": "dft", "known_error": "In our tests on 44 magnetic insulators of 3d metals, HSE06 missed the measured gap, mostly an edge of absorption, by 0.7 eV on average, and was usually too wide."}, "notes": ["Excitations within a partly filled d shell can absorb light far below this gap.", "Coordinates of k are in the reciprocal axes of the conventional cell.", "The remaining notes are on the crystal's structure and ground state.", "r²SCAN+U can choose the wrong magnetic order, or give one to a crystal that really has none."], "values": {"band_gap_eV": 2.66, "gap_type": "indirect", "valence_top_at": "zone-boundary point k = (0.5, 0.5, 0)", "conduction_bottom_at": "Γ", "least_direct_gap_eV": 2.69, "least_direct_gap_at": "Γ", "sizes_of_the_largest_moments_within_atomic_spheres_μB": {"Fe": 2.82}}, "structure": {"cell": {"a": 9.488, "c": 11.412}, "sites": [["Na", "6a", 0, 0, 0.25], ["Sr", "18e", 0.3599, 0, 0.25], ["Fe", "6b", 0, 0, 0], ["O", "36f", 0.0202, 0.1721, 0.4034]], "relaxed_in": "r²SCAN+U (U = 2.5 eV on Fe)", "starting_structure": "a guess, made by putting other elements into another crystal's structure, and relaxing or resizing it with learned potentials"}, "ground_state": {"method": "r²SCAN+U", "program": "dft", "energy_above_hull_meV_per_atom": 0, "band_gap_eV": 1.54, "magnetic_order": "antiferromagnetic"}, "run_times": {"this_property": ["HSE06 single point with band energies (22 atoms, 3×3×3 k-mesh, bands at 3 k-points, spin-polarised): 50 s on 16 vCPUs (AMD EPYC)."]}}